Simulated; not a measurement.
{"material": "amorphous Ge₂₀In₂₀Te₆₀", "nominal_atomic_percent": {"Ge": 20.0, "In": 20.0, "Te": 60.0}, "how_its_cells_were_made": "A learned potential (a NEP) cooled 6 melts of about 100 atoms (starting temperature 1200 K) at 0.7 to 2.1 K/ps, under 0.3 GPa, and another, PET-MAD, annealed them. VASP, in r²SCAN+rVV10 without spin, then relaxed each glass's atoms and volume at 0 K. The melts were cooled under a load, which was chosen to bring six trial glasses near their measured densities. So fast a quench leaves more disorder than a real glass has, and the composition may really crystallise or unmix.", "cells": 6, "density": {"method": "The volume that VASP's r²SCAN+rVV10 gave after the learned potential's quench.", "known_error": "It was about 4% under the measured density in 32 chalcogenide glasses and films.", "g_per_cm3": 5.65}, "thermal_conductivity": {"method": "Calculated by the harmonic theory of Allen and Feldman, in r²SCAN+rVV10 without spin, by our plane-wave PAW DFT code. That relaxed each cell's atoms again at its volume, to 0.003 eV/Å, and found its force constants by perturbation theory, at 300 eV and Γ. They were interpolated to 4×4×4 wavevectors, with the long-ranged forces of the Born charges. Those forces are left out in cell 5, and the levels there are smeared by 0.05 eV. A mode's diffusivity sums its couplings to the others by the heat flux, and we gave that sum's delta function a Gaussian's standard deviation of 0.3 to 0.31 meV, which is four spacings of the lower half of the modes. The modes have Bose–Einstein statistics, and the structure is frozen at every temperature. Anharmonicity, the long free paths of sound waves, any electrons' heat and a film's interfaces are left out.", "known_error": "It usually reads low, and it failed its check on changes. For about 35 chalcogenide glasses and films at room temperature, it gave a median of about 0.75 of the measured value, and 0.6 to 1.15 for eight in ten. Most bulk selenides read about 0.7, as did Ge₂Sb₂Te₅, the best-measured film, while one laboratory's films and two Te-rich glasses mostly read high. It followed the changes among bulk Ge–Ga–Se glasses, but among like tellurides it did worse than assuming none. Other temperatures are unchecked, and many such glasses soften or crystallise below 600 K.", "numerical_tests": "In tests on about ten chalcogenide cells, another k-point moved the value at 300 K by up to 4%, and the recommended 500 eV by about 1% at most. Leaving out the Born charges' forces lowered it by 2 to 6%. VASP's force constants, with our own sum, gave 7% more in one cell. Twice the atoms moved GeSe₂'s by −1 ± 3%.", "at_300_k_w_per_m_k": 0.143, "its_standard_error_over_the_cells": 0.003, "by_cell_at_300_k_w_per_m_k": {"1": 0.14, "2": 0.138, "3": 0.14, "4": 0.156, "5": 0.147, "6": 0.134}, "thermal_diffusivity_at_300_k_mm2_per_s": 0.118, "by_temperature_w_per_m_k": {"100 K": 0.133, "150 K": 0.139, "200 K": 0.141, "250 K": 0.142, "300 K": 0.143, "400 K": 0.143, "500 K": 0.143, "600 K": 0.144}, "notes_on_the_results": {"cautions": ["Cell 5: Its response to a field was very uneven, or off by over 10% by the program's estimate, so it was run again without the field."]}}, "minimum_thermal_conductivity": {"method": "Cahill and Pohl's formula, for comparison, with the speeds of sound from Voigt's averages of VASP's r²SCAN+rVV10 elastic constants. For those a learned potential proposed how the ions follow a strain.", "known_error": "It reads high. For about 35 chalcogenides, the value at 300 K was a median 1.3 times the measured one, and 1.1 to 2.1 for eight in ten. Such cells' Young's moduli average about 14% under the measured ones, so the speeds are probably a little low.", "longitudinal_and_transverse_speeds_km_per_s": [2.45, 1.34], "at_300_k_w_per_m_k": 0.27, "at_high_temperature_w_per_m_k": 0.27}, "thermodynamics": {"method": "Our harmonic sums over the same r²SCAN+rVV10 modes of our DFT code, at constant volume.", "known_error": "They weren't checked against measurements. They leave out anharmonicity, expansion, the glass transition and the configurational entropy.", "heat_capacity_j_per_g_k": {"100 K": 0.177, "150 K": 0.198, "200 K": 0.206, "250 K": 0.21, "300 K": 0.213, "400 K": 0.215, "500 K": 0.217, "600 K": 0.217}, "vibrational_entropy_at_300_k_j_per_k_and_mole_of_atoms": 47.5, "zero_point_energy_mev_per_atom": 19.3}, "vibrations": {"method": "Our sums over the same harmonic r²SCAN+rVV10 modes and Allen–Feldman diffusivities of our DFT code, with the cells pooled. A participation ratio is 1 where all atoms share a mode's energy equally.", "known_error": "They weren't checked against measurements. In four cells of various glasses, VASP's wavenumbers agreed within about 5 cm⁻¹ (root mean square). So small a cell describes the lowest band poorly, and overstates a localised mode's participation ratio.", "columns": ["per cent of the modes", "their mean diffusivity in mm²/s", "per cent of the conductivity at 300 K", "their mean participation ratio at Γ", "per cent of the infrared intensity at Γ, by the Born charges of cells 1, 2, 3, 4 and 6"], "by_wavenumber_per_cm": {"0 to 20": [2.5, 0.525, 11.2, 0.37, 0.9], "20 to 40": [11.7, 0.27, 27.4, 0.48, 4.5], "40 to 60": [16.4, 0.188, 26.6, 0.5, 6.4], "60 to 80": [13.7, 0.136, 16.0, 0.44, 6.9], "80 to 100": [7.6, 0.071, 4.6, 0.26, 7.5], "100 to 120": [9.2, 0.054, 4.2, 0.26, 12.1], "120 to 140": [8.1, 0.044, 3.0, 0.23, 13.1], "140 to 160": [9.4, 0.043, 3.3, 0.22, 20.0], "160 to 180": [9.7, 0.034, 2.7, 0.18, 14.0], "180 to 200": [5.2, 0.017, 0.7, 0.1, 6.9], "200 to 220": [3.0, 0.004, 0.1, 0.03, 3.7], "220 to 240": [2.6, 0.005, 0.1, 0.03, 3.4], "240 to 260": [0.5, 0.0, 0.0, 0.02, 0.3], "260 to 280": [0.2, 0.0, 0.0, 0.02, 0.1]}}, "dielectric_response": {"method": "Perturbation theory in r²SCAN+rVV10 by our DFT code, on one shifted k-point, with the ions' part from the harmonic modes at Γ. One soft mode can dominate that part in a cell, so these are medians over cells 1, 2, 3, 4 and 6.", "known_error": "These weren't checked against measurements, and defect levels in a quenched cell's gap can inflate them. In 99 chalcogenide cells the electronic constant was a median 6% above that of a method in VASP, and the static one 9%. In cells 1, 2, 3, 4 and 6, the program warned that the k-points may be too few for this response.", "electronic_dielectric_constant": 15.9, "static_dielectric_constant": 29.2, "mean_born_charges_e": {"Ge": 2.19, "In": 2.96, "Te": -1.72}}, "notes_on_the_results": {"remarks": ["2 of the 6 melts showed Bragg peaks at first, and ended amorphous only when cooled again, faster."]}, "run_times": ["r²SCAN+rVV10 relaxation, perturbation theory with a field and Allen–Feldman sums in our DFT code, 6 runs (100 atoms): 2,618 to 3,323 s each on 16 vCPUs (AMD EPYC).", "r²SCAN+rVV10 relaxation, perturbation theory and Allen–Feldman sums in our DFT code (100 atoms): 2,640 s on 16 vCPUs (AMD EPYC)."]}